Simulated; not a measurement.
{"formula": "Ti3CoIr2", "space_group": "P4/mmm", "property": "relaxed structure and formation energy", "method": {"name": "r²SCAN", "program": "dft", "known_error": "On magnetic metals in our tests, it missed measured formation enthalpies by 0.08 eV per atom and volumes by 2% on average. Its competing phases and elements may have used any of our builds. Put on one zero, their energies agreed within 0.13 meV per atom in nine of ten, but about one magnetic run in fifty ended in another state."}, "notes": ["A learned potential took the relaxation's first steps, and DFT finished it. No distortion of lower symmetry was looked for, except any that an order of spins or orbitals brings, so the crystal may be unstable against one.", "The values with spin–orbit coupling rest on a further run, with no atom moved and the spins started along c. All the others leave it out.", "The hull is built from a list of measured and predicted phases of these elements, in the same method. Most of those were relaxed by a learned potential and then loosely by DFT, which in a few left the potential's cell as it was.", "In our tests the cohesive energies of 22 transition metals missed by 0.4 eV per atom on average, and a compound carries its elements' errors in proportion.", "The states at the Fermi level are averaged over about 0.1 eV.", "A label such as Ti1 counts that element's sites, in the structure's order.", "The formation energy is relative to ω-Ti (lower in r²SCAN than its usual form), ferromagnetic fcc Co (lower in r²SCAN than its usual form) and fcc Ir.", "Our list of phases has no other structure of this formula, so none was compared.", "r²SCAN puts the magnetic metals Cr, Fe and Co too low in energy beside many of their compounds, so one that has been made can seem unstable, most of all where that element is among its competing phases. In our tests, the formation energies of CoSb, Co₂P, Zr₂Co, HfCo₂, FeGe, FeSi and Cr₃Si lay about 0.1 to 0.2 eV per atom above measured ones, but those of Pt's alloys with Cr or Fe (CrPt₃, FePt, FePt₃ and Fe₃Pt) lay about as far below.", "r²SCAN can give a metal moments that are too large, or that the real one lacks, and can choose the wrong order."], "caution": "Some of these results are doubtful; see the notes after them.", "values": {"formation_energy_eV_per_atom": -0.761, "energy_above_hull_meV_per_atom": 47, "cohesive_energy_eV_per_atom": 6.27, "band_gap_eV": 0.0, "states_at_fermi_level_per_eV_per_atom": 0.69, "unenhanced_sommerfeld_coefficient_mJ_per_K2_per_mol_of_atoms": 1.62, "density_g_per_cm3": 11.3, "volume_Å3_per_atom": 14.37, "magnetic_order": "ferromagnetic", "kind_of_order_is_decided_in_this_method": false, "net_moment_μB_per_formula_unit": 0.79, "formation_energy_with_spin_orbit_eV_per_atom": -0.757, "band_gap_with_spin_orbit_eV": 0.0, "states_at_fermi_level_with_spin_orbit_per_eV_per_atom": 0.7, "dimensions_of_bonding": 3, "is_polar": false, "nearest_neighbours_Å": {"Ti–Co": 2.59, "Ti–Ir": 2.66}, "neighbours": {"Ti1": "8 Ir at 2.73 Å and 6 Ti (4 at 2.97 and 2 at 3.38 Å)", "Ti2": "4 Co at 2.59 Å, 4 Ir at 2.66 Å and 6 Ti (4 at 2.97, 1 at 3.02 and 1 at 3.38 Å)", "Co": "8 Ti at 2.59 Å and 4 Co at 2.97 Å", "Ir": "8 Ti (4 at 2.66 and 4 at 2.73 Å) and 4 Ir at 2.97 Å"}, "shortest_distances_of_other_pairs_Å": {"Co–Ir": 3.14}, "lowest_mixture_of_other_formulas": [{"formula": "Ti2CoIr", "space_group": "Fm-3m", "share_of_atoms": 0.667, "formation_energy_eV_per_atom": -0.734, "structure_is_from": "the Materials Project"}, {"formula": "TiIr", "space_group": "Cmmm", "share_of_atoms": 0.333, "formation_energy_eV_per_atom": -0.957, "structure_is_from": "OQMD"}], "energy_above_that_mixture_meV_per_atom": 47}, "structure": {"cell": {"a": 2.97, "c": 9.778}, "sites": [["Ti", "1a", 0, 0, 0], ["Ti", "2g", 0, 0, 0.3457], ["Co", "1d", 0.5, 0.5, 0.5], ["Ir", "2h", 0.5, 0.5, 0.1786]], "relaxed_in": "r²SCAN", "before_relaxation": {"source": "a calculated one from the Alexandria database", "space_group": "P4/mmm", "cell": {"a": 2.962, "c": 9.895}, "sites": [["Ti", "1a", 0, 0, 0], ["Ti", "2g", 0, 0, 0.347], ["Co", "1d", 0.5, 0.5, 0.5], ["Ir", "2h", 0.5, 0.5, 0.1763]]}}, "notes_on_the_results": {"notes": ["The magnetic order is undecided, since the lowest states are too close to rank with confidence."]}, "run_times": {"relaxation_and_ground_state": ["The learned potential PET-OMat, first guess at the structure, which DFT may not use (6 atoms): 10 s on 4 vCPUs (AMD EPYC).", "r²SCAN single point, 10 runs: from 9 s (6 atoms, 484 k-points, light settings) to 34 s (6 atoms, 1,152 k-points, spin-polarised) on 4 vCPUs (AMD EPYC), summing to 3.6 min.", "r²SCAN single point, 6 runs (spin-polarised): from 13 s (12 atoms, 256 k-points, light settings) to 51 s (24 atoms, 288 k-points) on 16 vCPUs (AMD EPYC), summing to 2.4 min.", "r²SCAN relaxation, 7 runs (spin-polarised): from 12 s (6 atoms, 1,014 k-points, 4 steps) to 80 s (24 atoms, 288 k-points, 4 steps) on 16 vCPUs (AMD EPYC), summing to 3.7 min.", "r²SCAN single point with band energies (6 atoms, 1,152 k-points, bands at 247 k-points, spin-polarised): 14 s on 16 vCPUs (AMD EPYC).", "r²SCAN single point with density of states (6 atoms, 200 k-points, 1,600-point k-mesh for the density of states, spin-polarised): 21 s on 4 vCPUs (AMD EPYC).", "r²SCAN+SOC single point with density of states (6 atoms, 200 k-points, 1,600-point k-mesh for the density of states): 21 s on 16 vCPUs (AMD EPYC).", "Together these used 2.1 vCPU-hours."]}}